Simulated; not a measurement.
{"formula": "C34H28N6O2", "space_group": "P-1", "property": "orbital make-up of the electronic states", "method": {"name": "r²SCAN+rVV10, with Löwdin's projections of the states", "program": "our DFT code", "known_error": "In our tests on 61 crystals, our DFT code and VASP agreed within 0.05 eV on a centre and 1 point on a share nine times in ten, but another choice of orbitals often changes a share by 10 to 60% of itself, and typically moves a centre by 0.1 eV, or by 0.3 for an early metal's d and 0.7 for a metal's p."}, "notes": ["Our DFT code projects the states on free atoms' orbitals, made orthogonal by Löwdin's method, and our own script averages over energy, so counts and shares are approximate.", "A shell's centre is the mean energy of the middle 80% of its filled states, over all its element's atoms, and its marks are the means around their 10% and 90% points. Its count includes its share of the bonds, so a formally empty shell has one too.", "What a shell has below the lowest energy that is counted, as in the 2s bands of N, O and F, is left out, so its count can be short.", "Energies are from the valence-band top, and states are counted down to −12 eV. A shell may have gaps between its marks, so its centre is a mean and needn't be a level. Weight in a distant band can pull a mark far out, and the centre too.", "The shares of the highest filled and the lowest empty state are means over any states that are degenerate with them. Those within 0.3 eV can differ, since a flatter band nearby can outweigh that state.", "The rest of the states lies in shells that aren't named, such as most elements' outer s, or in no orbital, as between the atoms.", "The remaining notes are on the crystal's structure and ground state.", "In a crystal of molecules, the gap in r²SCAN+rVV10 was typically 35 to 45% narrower than by G₀W₀ in our tests."], "values": {"filled_shells": {"C 2p": {"electrons_per_atom": 2.8, "centre_eV": -4.83, "lower_mark_eV": -9.5, "upper_mark_eV": -1.0}, "H 1s": {"electrons_per_atom": 0.7, "centre_eV": -5.56, "lower_mark_eV": -9.9, "upper_mark_eV": -2.6}, "O 2p": {"electrons_per_atom": 4.3, "centre_eV": -4.58, "lower_mark_eV": -9.3, "upper_mark_eV": -0.8}, "N 2p": {"electrons_per_atom": 3.6, "centre_eV": -3.14, "lower_mark_eV": -8.9, "upper_mark_eV": -0.4}}, "shares_within_0.3_eV_of_the_valence_band_top_percent": {"C 2p": 71, "N 2p": 20, "O 2p": 3, "H 1s": 2, "the rest": 5}, "shares_within_0.3_eV_of_the_conduction_band_bottom_percent": {"C 2p": 78, "N 2p": 16, "H 1s": 1, "the rest": 4}, "shares_of_the_highest_filled_state_percent": {"C 2p": 94, "N 2p": 4, "the rest": 1}, "shares_of_the_lowest_empty_state_percent": {"C 2p": 78, "N 2p": 16, "H 1s": 1, "the rest": 5}}, "structure": {"cell": {"a": 6.297, "b": 10.371, "c": 10.682, "alpha": 72.45, "beta": 79.3, "gamma": 77.74}, "sites": [["C", "2i", -0.0003, 0.4237, 0.3762], ["C", "2i", 0.0082, 0.7845, 0.2055], ["C", "2i", 0.0778, 0.5517, 0.2923], ["C", "2i", 0.0818, 0.4334, 0.0049], ["C", "2i", 0.087, 0.1925, 0.4697], ["C", "2i", 0.1296, 0.8189, 0.4777], ["C", "2i", 0.1464, 0.0859, 0.7958], ["C", "2i", 0.198, 0.8618, 0.7927], ["C", "2i", 0.2211, 0.5774, 0.5726], ["C", "2i", 0.2168, 0.7872, 0.1348], ["C", "2i", 0.287, 0.7012, 0.5002], ["C", "2i", 0.2921, 0.4607, 0.9158], ["C", "2i", 0.2932, 0.5438, 0.2292], ["C", "2i", 0.3614, 0.6632, 0.1452], ["C", "2i", 0.3714, 0.0819, 0.7874], ["C", "2i", 0.4242, 0.8485, 0.7829], ["C", "2i", 0.4875, 0.0396, 0.2167], ["H", "2i", 0.0141, 0.3589, 0.9767], ["H", "2i", 0.1173, 0.3874, 0.107], ["H", "2i", 0.1233, 0.7765, 0.7927], ["H", "2i", 0.1716, 0.9171, 0.4188], ["H", "2i", 0.2156, 0.1031, 0.4874], ["H", "2i", 0.2623, 0.5052, 0.8127], ["H", "2i", 0.2653, 0.8828, 0.0729], ["H", "2i", 0.336, 0.4821, 0.5916], ["H", "2i", 0.3123, 0.0467, 0.2184], ["H", "2i", 0.3664, 0.5325, 0.9443], ["H", "2i", 0.3987, 0.4454, 0.247], ["H", "2i", 0.4305, 0.173, 0.7855], ["H", "2i", 0.4584, 0.7061, 0.4624], ["H", "2i", 0.4703, 0.2462, 0.2257], ["O", "2i", 0.4397, 0.3329, 0.9274], ["N", "2i", 0.0598, 0.9766, 0.8012], ["N", "2i", 0.0647, 0.3312, 0.7204], ["N", "2i", 0.1511, 0.3097, 0.3968]], "relaxed_in": "r²SCAN+rVV10", "starting_structure": "a measured one from the Crystallography Open Database"}, "ground_state": {"method": "r²SCAN+rVV10", "program": "our DFT code", "energy_above_hull_meV_per_atom": 211, "magnetic_order": "none"}, "run_times": {"this_property": ["Our DFT code, r²SCAN+rVV10 single point with density of states (70 atoms, 36 k-points, 324-point k-mesh for the density of states): 5.3 min on 16 vCPUs (Intel Xeon)."]}}